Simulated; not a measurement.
{"formula": "Sr2Rh4InGa3", "space_group": "P-4m2", "property": "plasma frequency and Fermi velocity", "method": {"name": "r²SCAN", "program": "The DFT code and BoltzTraP2 26.3.1", "known_error": "In our tests on 28 metals, its plasma frequencies missed the measured ones by 13% in the median and were mostly too high, most of all in the magnets Fe and FeSn, at 1.7 and 2.6 times the measured."}, "notes": ["BoltzTraP2 interpolated the bands from 660 irreducible k-points. The sums over the Fermi surface are at 300 K, without spin–orbit coupling. The plasma frequency is Drude's, unscreened. All electrons are taken to have one mean free path λ, which isn't calculated. Correlations that make electrons heavier are left out."], "values": {"plasma_frequency_eV": 3.39, "rms_fermi_velocity_1e5_m_per_s": 4.64, "resistivity_times_mean_free_path_1e-16_ohm_m2": 21.1, "lowest_plasma_frequency_eV": 2.38, "highest_plasma_frequency_eV": 3.79, "resistivity_times_mean_free_path_along_best_axis_1e-16_ohm_m2": 17.0, "resistivity_times_mean_free_path_along_worst_axis_1e-16_ohm_m2": 40.7}, "structure": {"cell": {"a": 4.396, "c": 10.227}, "sites": [["Sr", "2g", 0, 0.5, 0.2343], ["Rh", "1a", 0, 0, 0], ["Rh", "1b", 0.5, 0.5, 0], ["Rh", "2g", 0, 0.5, 0.6372], ["In", "1c", 0.5, 0.5, 0.5], ["Ga", "1d", 0, 0, 0.5], ["Ga", "2g", 0, 0.5, 0.885]], "relaxed_in": "r²SCAN", "starting_structure": "a calculated one from the Alexandria database"}, "ground_state": {"method": "r²SCAN", "program": "dft", "energy_above_hull_meV_per_atom": 40, "magnetic_order": "none"}, "notes_on_the_results": {"notes": ["The plasma frequency is 3.79 eV in the ab plane and 2.38 along c, with a root mean square of 3.39. On their own k-mesh, these sums have 0.40 states per eV and atom at the Fermi level.", "The resistivity times λ is 17.0 × 10⁻¹⁶ Ω m² in the ab plane and 40.7 along c, with a harmonic mean of 21.1."]}, "run_times": {"this_property": ["r²SCAN single point with band energies (10 atoms, 256 k-points, bands at 50 k-points): 25 s on 4 vCPUs (AMD EPYC).", "r²SCAN single point with band energies, 6 runs (10 atoms, 256 k-points): from 14 s (bands at 115 k-points) to 37 s (bands at 320 k-points) on 16 vCPUs (AMD EPYC), summing to 2.7 min.", "BoltzTraP2, band interpolation and Boltzmann transport, 4 runs (10 atoms, 8 bands): from 5 s (50 irreducible k-points) to 8 s (660 irreducible k-points) on 4 vCPUs (AMD EPYC), summing to 24 s.", "Together these used 47 vCPU-minutes."]}}